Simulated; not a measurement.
{"formula": "Ag3SbCl8", "space_group": "C222", "property": "electric field gradients and quadrupole couplings", "method": {"name": "r²SCAN+rVV10", "program": "dft", "known_error": "In our tests on 74 crystals, 83 quadrupole couplings of various elements lay typically 10% from the measured ones, and within 25% four times in five, though small ones can be far off."}, "notes": ["The gradients are for atoms at rest. Vzz is the tensor's principal value of largest size. A coupling is the size of eQVzz/h, for the isotope's tabulated quadrupole moment Q (Stone, IAEA, INDC(NDS)-0833, 2021). A site's number counts its element's sites in the structure's order.", "Spin–orbit coupling is left out, which can move the gradients at and beside Sb. In our tests it moved some heavy elements' by next to nothing, and Bi's in Bi₂Se₃ by over half.", "The remaining notes are on the crystal's structure and ground state.", "r²SCAN+rVV10 puts Cu's and Ag's filled d levels too high, so such a compound's gap is typically 1 to 2 eV too narrow, and can close."], "structure": {"cell": {"a": 7.74, "b": 9.469, "c": 8.603}, "sites": [["Ag", "2a", 0, 0, 0], ["Ag", "4k", 0.25, 0.25, 0.8026], ["Sb", "2d", 0, 0, 0.5], ["Cl", "4g", 0, 0.2587, 0], ["Cl", "4h", 0, 0.2503, 0.5], ["Cl", "8l", 0.2222, -0.008, 0.698]], "relaxed_in": "r²SCAN+rVV10", "starting_structure": "a calculated one from the Alexandria database"}, "values": {"sites": {"Ag1": {"Vzz_1e21_V_per_m2": -16.0, "asymmetry": 0.36}, "Ag2": {"Vzz_1e21_V_per_m2": -1.15, "asymmetry": 0.51}, "Sb": {"Vzz_1e21_V_per_m2": -5.66, "asymmetry": 0.05, "isotope": "121Sb", "quadrupole_coupling_size_MHz": 74.3, "highest_NQR_line_MHz": 22.3}, "Cl1": {"Vzz_1e21_V_per_m2": -12.2, "asymmetry": 0.27, "Vzz_axis": "at 90° to its shortest bond (to Ag)", "isotope": "35Cl", "quadrupole_coupling_size_MHz": 24.1, "highest_NQR_line_MHz": 12.2}, "Cl2": {"Vzz_1e21_V_per_m2": 25.4, "asymmetry": 0.21, "Vzz_axis": "along b (towards a neighbouring Sb)", "isotope": "35Cl", "quadrupole_coupling_size_MHz": 50.2, "highest_NQR_line_MHz": 25.3}, "Cl3": {"Vzz_1e21_V_per_m2": 22.0, "asymmetry": 0.23, "Vzz_axis": "towards a neighbouring Sb", "isotope": "35Cl", "quadrupole_coupling_size_MHz": 43.5, "highest_NQR_line_MHz": 21.9}}}, "ground_state": {"method": "r²SCAN+rVV10", "program": "dft", "energy_above_hull_meV_per_atom": 64, "magnetic_order": "none"}, "notes_on_the_results": {"notes": ["By Löwdin's projections, Cl1's p orbital along the axis of Vzz holds 1.98 electrons, and the two across it 1.82 each on average; Cl2's p orbital along the axis of Vzz holds 1.49 electrons, and the two across it 1.94 each on average; Cl3's p orbital along the axis of Vzz holds 1.54 electrons, and the two across it 1.92 each on average. These counts move charge from anions to cations, so they compare only between sites with like neighbours, and to about 0.03 electron. In our tests such counts followed large changes of a gradient, but not always those of about 10%."]}, "run_times": {"this_property": ["r²SCAN+rVV10 single point with electric field gradients (12 atoms, 128 k-points): 27 s on 4 vCPUs (Intel Xeon).", "r²SCAN+rVV10 single point (12 atoms, 128 k-points): 38 s on 4 vCPUs (Intel Xeon).", "Together these used 4.3 vCPU-minutes."]}}